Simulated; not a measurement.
{"formula": "Tl2HgSnBr4", "space_group": "C2/m", "property": "relaxed structure and formation energy", "method": {"name": "r²SCAN+rVV10", "program": "our DFT code"}, "notes": ["A learned potential took the relaxation's first steps, and DFT finished it. No distortion of lower symmetry was looked for, except any that an order of spins or orbitals brings, so the crystal may be unstable against one.", "The values with spin–orbit coupling rest on a further run, with no atom moved. All the others leave it out. In our tests on six compounds, our DFT code and VASP differed by 0.01 eV per atom on average in the coupling's effect on the formation energy.", "The hull is built from a list of measured and predicted phases of these elements, in the same method. Most of those were relaxed by a learned potential and then loosely by DFT, which in a few left the potential's cell as it was.", "Without spin–orbit coupling, which lowers free atoms of Tl, Pb, Bi and Po, the cohesive energy is too high.", "A label such as Br1 counts that element's sites, in the structure's order.", "Our list of phases has no other structure of this formula, so none was compared.", "Without spin–orbit coupling, the gap in r²SCAN+rVV10 of a halide of Tl or Pb is typically about 10% too narrow.", "With spin–orbit coupling a gap in r²SCAN+rVV10 is usually too narrow, so it needn't be nearer the real one than the gap without."], "structure": {"cell": {"a": 13.155, "b": 4.492, "c": 9.346, "beta": 111.35}, "sites": [["Tl", "4i", 0.3128, 0, 0.8002], ["Hg", "2a", 0, 0, 0], ["Sn", "2d", 0, 0.5, 0.5], ["Br", "4i", 0.1266, 0, 0.4334], ["Br", "4i", 0.3525, 0, 0.176]], "relaxed_in": "r²SCAN+rVV10", "before_relaxation": {"source": "a calculated one from the Alexandria database", "space_group": "C2/m", "cell": {"a": 14.34, "b": 4.504, "c": 9.502, "beta": 111.87}, "sites": [["Tl", "4i", 0.2983, 0, 0.7928], ["Hg", "2a", 0, 0, 0], ["Sn", "2d", 0, 0.5, 0.5], ["Br", "4i", 0.1206, 0, 0.4346], ["Br", "4i", 0.353, 0, 0.18]]}}, "values": {"formation_energy_eV_per_atom": -0.76, "energy_above_hull_meV_per_atom": 43, "cohesive_energy_eV_per_atom": 2.61, "band_gap_eV": 1.83, "gap_is_direct": true, "least_direct_gap_eV": 1.83, "density_g_per_cm3": 6.76, "volume_Å3_per_atom": 32.15, "magnetic_order": "none", "formation_energy_with_spin_orbit_eV_per_atom": -0.705, "band_gap_with_spin_orbit_eV": 1.67, "least_direct_gap_with_spin_orbit_eV": 1.67, "dimensions_of_bonding": 3, "is_polar": false, "nearest_neighbours_Å": {"Sn–Br": 2.94, "Tl–Br": 3.19, "Tl–Hg": 3.35}, "neighbours": {"Tl": "6 Br at 3.19 to 3.42 Å and 2 Hg at 3.35 Å", "Hg": "4 Tl at 3.35 Å", "Sn": "6 Br (2 at 2.94 and 4 at 2.99 Å) [SnBr₆ octahedron, angles 83 to 97°]", "Br1": "2 Sn at 2.99 Å (97° apart) and 3 Tl (1 at 3.41 and 2 at 3.42 Å)", "Br2": "1 Sn at 2.94 Å and 3 Tl (2 at 3.19 and 1 at 3.36 Å)"}, "lowest_mixture_of_other_formulas": [{"formula": "Tl3SnBr5", "space_group": "P2_12_12_1", "share_of_atoms": 0.675, "formation_energy_eV_per_atom": -0.927, "structure_is_by_analogy": true}, {"formula": "TlSn2Br5", "space_group": "I4/mcm", "share_of_atoms": 0.2, "formation_energy_eV_per_atom": -0.884, "structure_is_from": "the Materials Project"}, {"formula": "Hg", "share_of_atoms": 0.125}], "energy_above_that_mixture_meV_per_atom": 43}, "notes_on_the_results": {"notes": ["Through its 6 Br, Tl shares edges with 6 Tl and 3 Sn, and corners with 3 Sn. Through its 6 Br, Sn shares edges with 6 Tl and 2 Sn, and corners with 6 Tl. That count leaves out Hg.", "The formation energy is relative to hcp Tl, solid Hg, grey Sn and solid Br₂.", "No moments survive from a start with parallel spins.", "The band gap is direct, at the zone-boundary point k = (0.5, 0.5, −0.5). Here k is in the reciprocal axes of the conventional cell."], "on_the_method": {"known_error": "On compounds with a large volume per atom in our tests, it missed measured formation enthalpies by 0.06 eV per atom and volumes by 1.7% on average. Its competing phases and elements may have used any of our builds. Put on one zero, their energies agreed within 0.13 meV per atom in nine of ten, but about one magnetic run in fifty ended in another state."}}, "run_times": {"relaxation_and_ground_state": ["The learned potential PET-MAD, first guess at the structure, which DFT may not use (8 atoms): 13 s on 4 vCPUs (Intel Xeon).", "Our DFT code, r²SCAN+rVV10 single point, 2 runs (8 atoms): 9 s (36 k-points, spin-polarised) and 10 s (30 k-points) on 4 vCPUs (Intel Xeon).", "Our DFT code, r²SCAN+rVV10 relaxation, 2 runs (8 atoms, 36 k-points): 8 s (2 steps) and 19 s (8 steps) on 4 vCPUs (Intel Xeon).", "Our DFT code, r²SCAN+rVV10 relaxation (8 atoms, 144 k-points, 4 steps): 15 s on 16 vCPUs (Intel Xeon).", "Our DFT code, r²SCAN+rVV10 single point with band energies (8 atoms, 36 k-points, bands at 90 k-points): 7 s on 16 vCPUs (Intel Xeon).", "Our DFT code, r²SCAN+rVV10 single point with band energies, 2 runs (8 atoms, 36 k-points): 10 s (bands at 15 k-points) and 17 s (bands at 38 k-points) on 4 vCPUs (Intel Xeon).", "Our DFT code, r²SCAN+rVV10+SOC single point with band energies, 2 runs (8 atoms, 30 k-points): 5 s (bands at 8 k-points) and 9 s (with a search for the band edges over many further k-points) on 16 vCPUs.", "Together these used 15 vCPU-minutes."]}}